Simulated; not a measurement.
{"formula": "Mn2GeSe4", "space_group": "Pnma", "property": "electric field gradients and quadrupole couplings", "method": {"name": "r²SCAN", "program": "dft", "known_error": "In our tests on 74 crystals, none a known magnet or with a U, 83 quadrupole couplings lay typically 10% from the measured ones, but small ones can be far off, and in four salts with nearly degenerate d orbitals Fe's Mössbauer splittings were mostly 1.6 to 3 times too large."}, "notes": ["The gradients are for atoms at rest. Vzz is the tensor's principal value of largest size. A coupling is the size of eQVzz/h, for the isotope's tabulated quadrupole moment Q (Stone, IAEA, INDC(NDS)-0833, 2021). A site's number counts its element's sites in the structure's order.", "The gradients are those of the magnetic state, whose order, uneven filling of the orbitals or slight distortion can give a site a gradient or an asymmetry that the structure's symmetry forbids. Where it makes a site's atoms differ, the largest is given. An NQR line leaves out the hyperfine field of that order, which would split it.", "The remaining notes are on the crystal's structure and ground state.", "A non-collinear magnetic order, of which none was calculated, may be lower.", "r²SCAN can choose the wrong magnetic order, or give one to a crystal that really has none."], "caution": "The crystal's structure or ground state is in some doubt; see the notes after the results.", "structure": {"cell": {"a": 13.373, "b": 7.771, "c": 6.324}, "sites": [["Mn", "4a", 0, 0, 0], ["Mn", "4c", 0.2309, 0.25, 0.4962], ["Ge", "4c", 0.4119, 0.25, 0.9121], ["Se", "4c", 0.0732, 0.25, 0.7472], ["Se", "4c", 0.4074, 0.25, 0.2823], ["Se", "8d", 0.1686, 0.5128, 0.2458]], "relaxed_in": "r²SCAN", "starting_structure": "a measured one from the Crystallography Open Database"}, "values": {"sites": {"Mn1": {"Vzz_1e21_V_per_m2": -0.8, "asymmetry": 0.56, "Vzz_axis": "at 53° to its shortest bond (to Se)", "isotope": "55Mn", "quadrupole_coupling_size_MHz": 6.38, "highest_NQR_line_MHz": 1.81}, "Mn2": {"Vzz_1e21_V_per_m2": 1.18, "asymmetry": 0.29, "Vzz_axis": "at 84° to its shortest bond (to Se)", "isotope": "55Mn", "quadrupole_coupling_size_MHz": 9.4, "highest_NQR_line_MHz": 2.77}, "Ge": {"Vzz_1e21_V_per_m2": -1.31, "asymmetry": 0.39, "isotope": "73Ge", "quadrupole_coupling_size_MHz": 6.23, "highest_NQR_line_MHz": 1.03}, "Se1": {"Vzz_1e21_V_per_m2": 28.9, "asymmetry": 0.39}, "Se2": {"Vzz_1e21_V_per_m2": 35.3, "asymmetry": 0.15}, "Se3": {"Vzz_1e21_V_per_m2": 29.0, "asymmetry": 0.24}}}, "ground_state": {"method": "r²SCAN", "program": "dft", "energy_above_hull_meV_per_atom": 6, "magnetic_order": "antiferromagnetic"}, "notes_on_the_results": {"notes": ["By Löwdin's projections, Mn1's d orbitals hold 5.34 electrons, and dxy + dx²−y² − (dxz + dyz)/2 − dz² is −0.01, with z along the axis of Vzz; Mn2's d orbitals hold 5.34 electrons, and dxy + dx²−y² − (dxz + dyz)/2 − dz² is +0.02, with z along the axis of Vzz. These counts move charge from anions to cations, so they compare only between sites with like neighbours, and to about 0.03 electron. A positive imbalance makes Vzz more positive, but uneven p orbitals, which aren't counted, often outweigh it.", "The remaining notes are on the crystal's structure and ground state.", "Without a U, the gap in r²SCAN of a compound with moments on an open d shell can be several times too narrow."]}, "run_times": {"this_property": ["r²SCAN single point with electric field gradients (28 atoms, 72 k-points, spin-polarised): 1.7 min on 16 vCPUs (AMD EPYC).", "r²SCAN single point (28 atoms, 72 k-points, spin-polarised): 2.2 min on 16 vCPUs (AMD EPYC).", "Together these used 62 vCPU-minutes."]}}